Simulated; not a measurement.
{"formula": "CuMg2GaS4", "space_group": "I-42m", "property": "point defect", "of": {"defect": "interstitial H"}, "method": {"name": "r²SCAN supercell at one k-point, searched from several starting structures in PBEsol, corrected for its size, and set against HSE06's band edges", "program": "VASP 6.6.1, with our DFT code for the band edges and the permittivity, and pydefect 0.10.1 for the correction", "known_error": "Hydrogen's levels were 0.07 eV from measured ones on average in eight semiconductors; formation energies were 0.5 eV off for Schottky and Frenkel pairs, nearly all in halides, and a like calculation of neutral oxygen vacancies was 0.8 eV off."}, "notes": ["Charges from +1 to −1 were calculated, in a supercell of 48 atoms whose images lie 10.3 Å apart. There, at one mean-value k-point, away from Γ, VASP relaxed eleven defect structures with PBEsol, and then, with r²SCAN, the best at each charge that the defect held. A relaxation stops, often at its first step in the second functional, once it is predicted to gain under 4 meV more in the first or 8 meV in the second, and that gain is counted. One that runs out of steps may have up to 50 meV left. The size correction (after Kumagai and Oba) uses a static permittivity of 7.5 to 7.7 by axis.", "H₂ is taken as no richer than at 1000 K and 1 bar, and all else is at 0 K. Steam and hydrogen's other gaseous compounds are counted only as solids at 0 K, so in a crystal that hydrogen reduces easily the true formation energy is higher.", "The remaining notes are on the crystal's structure and ground state.", "r²SCAN puts Cu's and Ag's filled d levels too high, so such a compound's gap is typically 0.6 to 1.1 eV too narrow, and can close."], "caution": "Some of these results are doubtful; see the notes after them.", "structure": {"cell": {"a": 5.494, "c": 10.919}, "sites": [["Cu", "2a", 0, 0, 0], ["Mg", "4d", 0, 0.5, 0.25], ["Ga", "2b", 0, 0, 0.5], ["S", "8i", 0.2464, 0.2464, 0.384]], "relaxed_in": "r²SCAN", "starting_structure": "a calculated one, made by putting other elements into a structure from the Materials Project or the Crystallography Open Database and relaxing it with the learned potential PET-OMat"}, "values": {"host_band_gap_eV": 2.96, "stable_charges": [1, 0, -1], "transition_levels": [{"charges": "+1/0", "above_valence_band_eV": 1.55, "below_conduction_band_eV": 1.41}, {"charges": "0/-1", "above_valence_band_eV": 1.59, "below_conduction_band_eV": 1.37}], "formation_energy_with_fermi_level_at_valence_band_top_eV": {"+1": 0.61, "0": 2.15, "-1": 3.74}, "formation_energy_with_fermi_level_in_mid_gap_eV": 2.09, "growth_for_these_energies": {"favours_the_defect": "most", "chemical_potentials_from_elements_at_0_K_eV": {"H": -0.71}, "in_equilibrium_with": ["H₂ gas at 1000 K and 1 bar"]}, "unpaired_electrons": {"+1": 0, "0": 1, "-1": 0}, "capture_of_a_carrier": {"charge_before": 0, "captures": "hole", "zero_phonon_line_eV": 1.55, "relaxation_energy_eV": 1.1, "mean_phonon_energy_meV": null, "huang_rhys_factor": null, "classical_barrier_to_nonradiative_capture_eV": null, "emission_peak_if_radiative_eV": null, "emission_width_at_300_K_eV": null}}, "ground_state": {"method": "r²SCAN", "program": "our DFT code", "energy_above_hull_meV_per_atom": 38, "magnetic_order": "none"}, "notes_on_the_results": {"notes": ["Aligned by the mean electrostatic potential, HSE06's valence-band top lies 0.77 eV below r²SCAN's, and its conduction-band bottom 0.13 eV above r²SCAN's, whose gap is 2.06 eV with the supercell's settings. Unless it is said below, a deep level stays put while those edges move, so its depth changes by that edge's shift.", "At a charge of +1, it has 1 S at 1.36 Å. At a charge of 0, with one unpaired electron and 48% of the atoms' spin on one Cu, it has 1 Cu at 1.61 Å. At a charge of −1, it has 1 Ga at 1.74 Å and 2 Mg at 2.05 Å.", "At a charge of 0 the defect can capture a hole from the valence-band top, which frees 1.55 eV. The atoms then rearrange, by 8.9 amu^½ Å in mass-weighted distance, and give 1.10 eV to phonons, so the emission peaks at 0.44 eV. Of that relaxation, 0.06 eV is the correction for the cell's size, mostly for the ions' polarisation beyond it. The motion and its forces are only those within the cell. An atom moves by 1.5 Å or more, so that distance is too long if a like site lies nearer. By the forces that set off that motion, the phonons' mean energy is 33 meV, and so the Huang–Rhys factor is 33. That makes the band 0.45 eV wide at half its height in the cold, and 0.60 eV at 300 K. The two states' parabolas cross 0.04 eV up, which is the classical barrier to capture without light. Any error in HSE06's gap passes into these energies. One pair of parabolas doesn't describe so long a move, so the phonons' energy, the Huang–Rhys factor and the barrier can't be trusted. By these energies so much of what the capture frees goes to phonons that it would hardly give light, so its peak and width are only for information. In our tests in GaN, this method's emission peaks were 0.15 to 0.9 eV too low.", "The charge 0 is stable by only 0.02 eV, which is within this method's error, so it may not be stable at all. Only its likeliest places were calculated, so a lower one may have been missed. Only the nearest neighbours are listed, so longer bonds may be left out. HSE06 often makes so wide a gap too narrow, by a few tenths of an eV or, in the widest, by over 2 eV, so levels may lie further from one edge or both than is given, and one just inside the true gap may be missed. The edges' error also passes into the formation energies of charged states, and of those with a shallow or localised carrier."]}, "run_times": {"this_property": ["Our DFT code, r²SCAN single point (8 atoms, 75 k-points): 9 s on 4 vCPUs (Intel Xeon Platinum 8124M).", "Our DFT code, HSE06 single point with band energies (8 atoms, 75 k-points, bands at 2 k-points): 36 s on 16 vCPUs (AMD EPYC).", "Our DFT code, r²SCAN single point with band energies (8 atoms, 147 k-points, bands at 4 k-points): 6 s on 4 vCPUs (Intel Xeon 6975P-C).", "Our DFT code, r²SCAN DFPT Γ-point phonons, permittivity and Born charges with their ground state (8 atoms, 5×5×5 k-mesh, further k-points of its own for the field's response): 28 s on 16 vCPUs (AMD EPYC).", "pydefect, finite-size charge corrections, 13 runs: 2 to 3 s each on 4 vCPUs (AMD EPYC), summing to 27 s.", "Its runs, timed or not, include those on the perfect crystal, and any on an element, but not those behind its hull of competing phases."]}}